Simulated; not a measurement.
{"formula": "Sc3Ag2Zn", "space_group": "P4/mmm", "property": "electric field gradients and quadrupole couplings", "method": {"name": "r²SCAN", "program": "dft", "known_error": "In our tests on 74 crystals, 83 quadrupole couplings of various elements lay typically 10% from the measured ones, and within 25% four times in five, though small ones can be far off."}, "notes": ["The gradients are for atoms at rest. Vzz is the tensor's principal value of largest size. A coupling is the size of eQVzz/h, for the isotope's tabulated quadrupole moment Q (Stone, IAEA, INDC(NDS)-0833, 2021). A site's number counts its element's sites in the structure's order."], "caution": "Some of these results are doubtful; see the notes after them.", "values": {"sites": {"Sc1": {"Vzz_1e21_V_per_m2": -0.47, "asymmetry": 0.0, "Vzz_axis": "along c", "isotope": "45Sc", "quadrupole_coupling_size_MHz": 2.49, "highest_NQR_line_MHz": 0.534}, "Sc2": {"Vzz_1e21_V_per_m2": 0.23, "asymmetry": 0.0, "Vzz_axis": "along c", "isotope": "45Sc", "quadrupole_coupling_size_MHz": 1.25, "highest_NQR_line_MHz": 0.267}, "Ag": {"Vzz_1e21_V_per_m2": -0.7, "asymmetry": 0.0}, "Zn": {"Vzz_1e21_V_per_m2": 0.27, "asymmetry": 0.0, "isotope": "67Zn", "quadrupole_coupling_size_MHz": 0.797, "highest_NQR_line_MHz": 0.239}}}, "structure": {"cell": {"a": 3.385, "c": 10.175}, "sites": [["Sc", "1a", 0, 0, 0], ["Sc", "2g", 0, 0, 0.3399], ["Ag", "2h", 0.5, 0.5, 0.172], ["Zn", "1d", 0.5, 0.5, 0.5]], "relaxed_in": "r²SCAN", "starting_structure": "a calculated one from the Alexandria database"}, "ground_state": {"method": "r²SCAN", "program": "dft", "energy_above_hull_meV_per_atom": 0, "magnetic_order": "none"}, "notes_on_the_results": {"notes": ["At Sc2, a coarser mesh of k-points changes the gradient by 6%.", "At Ag and Zn, a coarser mesh of k-points may change the gradient by up to a quarter, or by 0.04 × 10²¹ V/m² where it is small."]}, "run_times": {"this_property": ["r²SCAN single point with electric field gradients (6 atoms, 3,380 k-points): 13 s on 16 vCPUs (AMD EPYC).", "r²SCAN single point with electric field gradients (6 atoms, 1,568 k-points): 19 s on 4 vCPUs (AMD EPYC).", "Together these used 4.7 vCPU-minutes."]}}